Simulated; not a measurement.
{"formula": "C14H16CuN2O6", "space_group": "P2_1/c", "property": "one free layer's structure and bands, and the energy to peel it off the crystal", "method": {"name": "r²SCAN+rVV10, with HSE06 for the gap that is marked so", "program": "dft", "known_error": "Layers with moments or a Hubbard U are all but untested against measurement, and in our tests of r²SCAN+rVV10 on others its exfoliation energies lay within the wide scatter of measurements for three crystals and 35% under the one measurement for a fourth, the gaps of 11 monolayers were on average a fifth narrower than tunnelling spectra give on a substrate (which itself narrows them), and the ionisation energies of three dichalcogenides were within 0.15 eV of the usual values on a substrate, so that with the narrow gaps their affinities came out 0.4 to 0.6 eV too large, while wide-gap BN's ionisation energy was 1.5 eV too small. Those tests were all without HSE06."}, "notes": ["Energies are for each Å² that the layer has in the crystal.", "The layers touch through hydrogen atoms and may be held by hydrogen bonds, which hold none of the crystals in our tests.", "X lies along the layer's a, and Y along its b.", "The layer's values leave out spin–orbit coupling.", "The free layer keeps the order of spins that it has within the crystal, and no other was tried.", "The shortest contact between the crystal's layers is H–O.", "The layer was relaxed with about 14 Å of vacuum between its images, keeping its symmetry, and wasn't tested for distortions or unstable vibrations. Its cell is converged to about 0.3% by its stress, with any steps made between relaxations in fixed cells.", "The space group and the ground state are the bulk crystal's, as are the sizes of the errors in the later notes, though their warnings about the method hold for the layer too.", "The remaining notes are on the crystal's structure and ground state.", "r²SCAN binds monovalent Cu in oxides too weakly against divalent Cu and the metal, by about 0.1 eV for each Cu atom in our test against measurement. So it makes Cu₂O unstable against CuO and Cu, though the real one is stable.", "Without a U, the gap in r²SCAN+rVV10 of a compound with moments on an open d shell can be several times too narrow.", "r²SCAN+rVV10 can choose the wrong magnetic order, or give one to a crystal that really has none."], "caution": "Some of these results are doubtful; see the notes after them.", "structure": {"free_layer": {"layer_group_in_its_standard_setting": "p2_1/b11", "cell": {"a": 7.607, "b": 14.925, "gamma": 90.0}, "columns": ["element", "x", "y", "height_Å", "moment_within_its_sphere_μB"], "atoms": [["N", 0.0891, 0.1106, -0.944, 0.05], ["N", 0.4109, 0.6106, -0.944, -0.05], ["N", 0.5891, 0.3894, 0.944, -0.05], ["N", 0.9109, 0.8894, 0.944, 0.05], ["H", 0.1501, 0.6726, -3.476, 0.0], ["H", 0.3499, 0.1726, -3.476, 0.0], ["H", 0.5741, 0.4693, -2.822, 0.0], ["H", 0.9258, 0.9694, -2.822, 0.0], ["H", 0.2463, 0.3244, -2.746, 0.0], ["H", 0.2537, 0.8244, -2.746, 0.0], ["H", 0.2409, 0.038, -2.257, 0.0], ["H", 0.2591, 0.538, -2.257, 0.0], ["H", 0.7304, 0.4902, -1.874, 0.0], ["H", 0.7696, 0.9902, -1.874, 0.0], ["H", 0.5281, 0.8988, -1.51, 0.0], ["H", 0.9719, 0.3987, -1.51, 0.0], ["H", 0.0482, 0.8072, -0.332, 0.0], ["H", 0.4518, 0.3072, -0.332, 0.0], ["H", 0.5941, 0.8476, -0.005, 0.0], ["H", 0.9059, 0.3476, -0.005, 0.0], ["H", 0.0941, 0.6524, 0.005, 0.0], ["H", 0.4059, 0.1524, 0.005, 0.0], ["H", 0.5482, 0.6928, 0.332, 0.0], ["H", 0.9518, 0.1928, 0.332, 0.0], ["H", 0.0281, 0.6013, 1.51, 0.0], ["H", 0.4719, 0.1013, 1.51, 0.0], ["H", 0.2304, 0.0098, 1.874, 0.0], ["H", 0.2696, 0.5098, 1.874, 0.0], ["H", 0.7409, 0.462, 2.257, 0.0], ["H", 0.7591, 0.9619, 2.257, 0.0], ["H", 0.7463, 0.1756, 2.746, 0.0], ["H", 0.7537, 0.6756, 2.746, 0.0], ["H", 0.0741, 0.0307, 2.822, 0.0], ["H", 0.4259, 0.5307, 2.822, 0.0], ["H", 0.6501, 0.8274, 3.476, 0.0], ["H", 0.8499, 0.3274, 3.476, 0.0], ["Cu", 0.0, 0.0, 0.0, 0.67], ["Cu", 0.5, 0.5, 0.0, -0.67], ["C", 0.2413, 0.6803, -2.655, 0.0], ["C", 0.2587, 0.1803, -2.655, 0.0], ["C", 0.2018, 0.2641, -2.245, 0.0], ["C", 0.2982, 0.7641, -2.245, 0.0], ["C", 0.1986, 0.1049, -1.989, 0.0], ["C", 0.3014, 0.6049, -1.989, 0.0], ["C", 0.0877, 0.271, -1.158, 0.0], ["C", 0.4123, 0.771, -1.158, 0.0], ["C", 0.0174, 0.3587, -0.665, 0.0], ["C", 0.4826, 0.8587, -0.665, 0.0], ["C", 0.0375, 0.1919, -0.531, 0.0], ["C", 0.4625, 0.6919, -0.531, 0.0], ["C", 0.6536, 0.0846, -0.078, 0.0], ["C", 0.8464, 0.5846, -0.078, 0.0], ["C", 0.1536, 0.4154, 0.078, 0.0], ["C", 0.3464, 0.9154, 0.078, 0.0], ["C", 0.5375, 0.3081, 0.531, 0.0], ["C", 0.9625, 0.8081, 0.531, 0.0], ["C", 0.5174, 0.1413, 0.665, 0.0], ["C", 0.9826, 0.6413, 0.665, 0.0], ["C", 0.5877, 0.229, 1.158, 0.0], ["C", 0.9123, 0.729, 1.158, 0.0], ["C", 0.6986, 0.3951, 1.989, 0.0], ["C", 0.8014, 0.8951, 1.989, 0.0], ["C", 0.7018, 0.2359, 2.245, 0.0], ["C", 0.7982, 0.7359, 2.245, 0.0], ["C", 0.7413, 0.8197, 2.655, 0.0], ["C", 0.7587, 0.3197, 2.655, 0.0], ["O", 0.6379, 0.4451, -2.076, 0.0], ["O", 0.8621, 0.9451, -2.076, 0.0], ["O", 0.6234, 0.0614, -1.248, 0.0], ["O", 0.8766, 0.5614, -1.248, 0.0], ["O", 0.2101, 0.9346, -0.609, 0.06], ["O", 0.2899, 0.4346, -0.609, -0.06], ["O", 0.7101, 0.5654, 0.609, -0.06], ["O", 0.7899, 0.0654, 0.609, 0.06], ["O", 0.1234, 0.4386, 1.248, 0.0], ["O", 0.3766, 0.9386, 1.248, 0.0], ["O", 0.1379, 0.0549, 2.076, 0.0], ["O", 0.3621, 0.5549, 2.076, 0.0]], "relaxed_in": "r²SCAN+rVV10"}, "bulk_crystal": {"cell": {"a": 9, "b": 8.404, "c": 11.555, "beta": 126.73}, "sites": [["N", "4e", 0.2471, 0.0674, 0.0545], ["H", "4e", 0.0258, 0.1454, 0.2073], ["H", "4e", 0.1046, 0.5134, 0.8021], ["H", "4e", 0.1287, 0.1755, 0.8581], ["H", "4e", 0.158, 0.0288, 0.6367], ["H", "4e", 0.2901, 0.0431, 0.5697], ["H", "4e", 0.279, 0.7057, 0.3404], ["H", "4e", 0.3847, 0.5335, 0.7561], ["H", "4e", 0.4281, 0.2287, 0.4173], ["Cu", "2a", 0, 0, 0], ["C", "4e", 0.1463, 0.6787, 0.0266], ["C", "4e", 0.2535, 0.5356, 0.1242], ["C", "4e", 0.2584, 0.1508, 0.9616], ["C", "4e", 0.403, 0.0333, 0.1853], ["C", "4e", 0.4119, 0.6668, 0.3693], ["C", "4e", 0.4226, 0.5803, 0.2713], ["C", "4e", 0.4267, 0.2031, -0.0038], ["O", "4e", 0.1068, 0.6812, 0.9024], ["O", "4e", 0.1162, 0.0597, 0.2422], ["O", "4e", 0.1023, 0.7165, 0.5795]], "relaxed_in": "r²SCAN+rVV10", "starting_structure": "a measured one from the Crystallography Open Database"}}, "values": {"exfoliation_energy_meV_per_Å2": 21.5, "exfoliation_energy_meV_per_atom": 33, "exfoliation_energy_without_relaxing_the_layer_meV_per_Å2": 27.8, "layer_band_gap_eV": 1.89, "layer_gap_is_direct": null, "layer_least_direct_gap_eV": 1.9, "layer_least_direct_gap_at": "S", "layer_band_gap_hse06_eV": 4.17, "layer_ionisation_energy_eV": 4.94, "layer_electron_affinity_eV": 3.05, "layer_magnetic_order": "antiferromagnetic", "layer_thickness_between_outermost_nuclei_Å": 6.95, "layer_strain_when_freed_percent": {"least": -9.5, "greatest": 3.3}, "layer_spacing_in_the_crystal_Å": 5.77, "shortest_contact_between_layers_Å": 1.82}, "ground_state": {"method": "r²SCAN+rVV10", "program": "dft", "energy_above_hull_meV_per_atom": 173, "magnetic_order": "antiferromagnetic", "kind_of_order_is_decided_in_this_method": false}, "notes_on_the_results": {"notes": ["The layer changes its shape when it's freed, with atoms moving by up to 1.0 Å.", "The layer's gap comes out indirect, with its valence top at S and its conduction bottom at Y, but by under 0.1 eV, too little for the method to settle.", "In HSE06, by the DFT code, at the same positions and without spin–orbit coupling, the layer's gap is 4.17 eV. The crystal's gap in HSE06 is 4.18 eV.", "The remaining notes are on the crystal's structure and ground state.", "The magnetic order is undecided, since the lowest states are too close to rank with confidence. The spins lie 7.1 Å or more apart and hardly couple, so they would be paramagnetic at all but the lowest temperatures."]}, "run_times": {"this_property": ["r²SCAN+rVV10 single point, 9 runs (78 atoms, spin-polarised): from 26 s (30 k-points) to 54 s (6 k-points, cell with vacuum) on 16 vCPUs (AMD EPYC), summing to 5.8 min.", "r²SCAN+rVV10 relaxation in a fixed cell, 11 runs (78 atoms, spin-polarised): from 69 s (6 k-points, cell with vacuum, 9 steps) to 4.1 min (6 k-points, cell with vacuum, 24 steps) on 16 vCPUs (AMD EPYC), summing to 27 min.", "r²SCAN+rVV10 single point with band energies, 2 runs (78 atoms, 6 k-points, spin-polarised, cell with vacuum): 3.5 min (bands at 65 k-points) and 5.4 min (bands at 103 k-points) on 16 vCPUs (AMD EPYC).", "HSE06 single point with band energies, 2 runs (78 atoms, spin-polarised): 82 s (12 k-points, bands at 2 k-points) and 3.0 min (4 k-points, bands at 3 k-points, cell with vacuum) on 32 vCPUs (Intel Xeon).", "Together these used 13 vCPU-hours."]}}